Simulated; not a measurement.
{"material": "amorphous P₂Sn₂O₉ on 4H-SiC", "family": "amorphous insulators on GaN and silicon carbide", "design": {"channel": "4H-SiC", "host": "Sn", "guest": "P", "share": 0.5, "nitrogen": 0}, "what": "one cell of amorphous P₂Sn₂O₉", "formula": "Sn16O72P16", "method": "Quenched from the melt with the learned potential PET-MAD, which also gave the vibrations, and relaxed with its cell in r²SCAN (our DFT code). The gap with vibrations is from one snapshot, so its difference from the gap at rest is noisy. A gap is at Γ. It passes over one filled level for every 20 anions, and up to as many empty ones that are spread over fewer than ten atoms. The optical permittivity is from r²SCAN in VASP.", "check_against_measurements": {"summary": "Barriers for holes were compared with 18 photoemission values from three groups, mostly of simple oxides on GaN. A change of insulator within one group's values was 0.63 eV off, against 1.03 eV for predicting no change, but among the metal oxides alone it was hardly better than predicting no change. Barriers for electrons failed the same check (1.6 eV off, no better than no change), and oxynitrides, the interface's own dipole and the other properties are unchecked.", "properties": {"barrier for holes": {"bar": "missed, with an error in a change of 0.63 eV, where 0.5 was allowed and predicting no change gives 1.03", "least_change_taken_as_resolved": "0.65 eV"}}, "failed": {"barrier for electrons": "an error in a change of 1.63 eV, against a bar of 0.50 and 1.60 for predicting no change"}}, "known_limit": "Against 12 measured cases on GaN and SiC, ten of this method's conduction edges were within about 0.8 eV, as often high as low. MgO's was about 3 eV too low, and that of an oxide of Al and Ti 1.5 eV too high. So a change in the barrier for electrons between insulators was no better than predicting none.", "caveats": ["By our own rule, a cell is partly crystallised if its cations' strongest Bragg peak is over half a perfect crystal's. Glassy ones have 0.15 to 0.4 of it, and some lie between.", "The hybrid's gaps of these glasses can miss those of real films by about 2 eV either way. Silica's is 9.9 eV against a measured 8.9 (Afanas'ev and Stesmans, 2000), and MgO's barriers on GaN are 2.3 eV for holes and 0.1 for electrons, against a measured 1.2 and 2.8 (Supardan and colleagues, 2019)."], "quench_ps": 13.8, "partly_crystallised": false, "density_g_cm3": 3.714, "optical_permittivity_zz": 2.658, "gap_ev": {"r2scan": 2.884, "hse06": 3.994, "dielectric_dependent_pbe0": 6.031, "dielectric_dependent_pbe0_with_vibrations": 5.711}, "cations": {"P": {"anions_around": 4.0, "median_bond_angstrom": 1.537}, "Sn": {"anions_around": 5.562, "median_bond_angstrom": 2.054}}, "largest_force_left_ev_angstrom": 0.052, "structure_from_learned_potential": {"lattice_angstrom": [[11.733, 0.0, 0.0], [0.0, 11.733, 0.0], [0.0, 0.0, 11.733]], "sites_fractional": [["O", 0.1838, 0.2162, 0.4422], ["O", 0.6402, 0.163, 0.5668], ["Sn", 0.3979, 0.501, 0.4246], ["O", 0.6226, 0.8399, 0.8595], ["P", 0.6811, 0.0682, 0.1311], ["O", 0.3096, 0.6286, 0.3485], ["O", 0.0378, 0.7682, 0.6946], ["O", 0.694, 0.8048, 0.3992], ["O", 0.6166, 0.4032, 0.2061], ["O", 0.4481, 0.0028, 0.6497], ["O", 0.7134, 0.0725, 0.0056], ["O", 0.1223, 0.5641, 0.8297], ["Sn", 0.4221, 0.1375, 0.2036], ["O", 0.2111, 0.8859, 0.6379], ["O", 0.886, 0.6328, 0.8528], ["Sn", 0.0347, 0.714, 0.8654], ["P", 0.2418, 0.6165, 0.8406], ["O", 0.0589, 0.692, 0.2497], ["Sn", 0.5721, 0.6948, 0.463], ["O", 0.4308, 0.6201, 0.5452], ["Sn", 0.0174, 0.3794, 0.0656], ["O", 0.9915, 0.863, 0.9378], ["P", 0.5209, 0.7579, 0.8765], ["P", 0.0984, 0.6375, 0.1375], ["O", 0.9018, 0.0179, 0.8198], ["Sn", 0.3778, 0.6424, 0.0717], ["O", 0.5035, 0.0779, 0.9324], ["O", 0.8919, 0.343, 0.174], ["O", 0.315, 0.5619, 0.936], ["O", 0.2127, 0.742, 0.8707], ["O", 0.4107, 0.4033, 0.2843], ["O", 0.71, 0.1787, 0.1925], ["O", 0.3083, 0.5988, 0.7306], ["P", 0.7252, 0.1415, 0.6633], ["O", 0.2743, 0.4257, 0.501], ["O", 0.8416, 0.1154, 0.6113], ["Sn", 0.5803, 0.8967, 0.698], ["P", 0.6877, 0.9254, 0.4495], ["O", 0.002, 0.0684, 0.0024], ["O", 0.4303, 0.7308, 0.2069], ["O", 0.5466, 0.6293, 0.8565], ["P", 0.8575, 0.9837, 0.2805], ["P", 0.9993, 0.9867, 0.9014], ["O", 0.7837, 0.0035, 0.3934], ["P", 0.8453, 0.5076, 0.8598], ["O", 0.9736, 0.2329, 0.7772], ["O", 0.9203, 0.8743, 0.2992], ["P", 0.4877, 0.3989, 0.1794], ["O", 0.3111, 0.1447, 0.8515], ["O", 0.7365, 0.2363, 0.7527], ["O", 0.3223, 0.3486, 0.7353], ["O", 0.3352, 0.0812, 0.062], ["Sn", 0.4771, 0.6025, 0.7028], ["Sn", 0.0827, 0.0925, 0.1554], ["O", 0.1014, 0.3717, 0.6811], ["O", 0.4465, 0.7934, 0.4039], ["O", 0.2219, 0.6788, 0.1209], ["O", 0.0989, 0.5048, 0.1473], ["O", 0.5093, 0.4332, 0.6699], ["Sn", 0.6338, 0.1767, 0.8813], ["O", 0.0891, 0.7925, 0.4853], ["O", 0.1101, 0.2514, 0.1291], ["O", 0.2581, 0.1153, 0.2678], ["Sn", 0.2293, 0.2956, 0.5942], ["P", 0.0281, 0.3509, 0.7861], ["O", 0.0245, 0.6686, 0.0365], ["O", 0.1054, 0.0072, 0.821], ["O", 0.4625, 0.4984, 0.0986], ["O", 0.1212, 0.0168, 0.3912], ["O", 0.419, 0.2485, 0.5883], ["Sn", 0.7408, 0.3322, 0.114], ["O", 0.7614, 0.9695, 0.1854], ["P", 0.0876, 0.848, 0.6043], ["P", 0.3739, 0.0662, 0.9365], ["O", 0.6556, 0.3096, 0.9771], ["P", 0.3601, 0.7457, 0.3179], ["O", 0.4817, 0.1815, 0.3523], ["P", 0.2215, 0.0991, 0.3975], ["O", 0.7278, 0.491, 0.8238], ["O", 0.1725, 0.137, 0.6562], ["O", 0.1101, 0.9328, 0.1693], ["Sn", 0.4838, 0.1069, 0.5036], ["O", 0.3204, 0.0508, 0.4673], ["O", 0.4573, 0.2839, 0.1209], ["Sn", 0.2717, 0.0118, 0.7364], ["O", 0.6673, 0.0481, 0.748], ["O", 0.573, 0.9791, 0.4245], ["O", 0.3392, 0.948, 0.8872], ["O", 0.444, 0.7891, 0.7718], ["O", 0.7087, 0.9227, 0.5776], ["O", 0.5621, 0.5495, 0.3843], ["O", 0.599, 0.7303, 0.6291], ["P", 0.4453, 0.3229, 0.7019], ["O", 0.5098, 0.2518, 0.7854], ["O", 0.8739, 0.4533, 0.9807], ["Sn", 0.9962, 0.0905, 0.69], ["O", 0.931, 0.4406, 0.774], ["O", 0.5582, 0.0336, 0.1576], ["O", 0.9285, 0.0873, 0.2533], ["O", 0.4678, 0.7675, 0.9944], ["O", 0.0096, 0.9543, 0.5923], ["O", 0.2678, 0.8353, 0.309], ["Sn", 0.0968, 0.8496, 0.318], ["O", 0.0828, 0.3565, 0.9052]]}, "structure_after_r2scan": {"lattice_angstrom": [[11.462, -0.222, 0.13], [-0.222, 11.818, -0.001], [0.13, -0.001, 11.714]], "sites_fractional": [["O", 0.1753, 0.2114, 0.4478], ["O", 0.6467, 0.1676, 0.5629], ["Sn", 0.3968, 0.5022, 0.4206], ["O", 0.6336, 0.8459, 0.8539], ["P", 0.6828, 0.0743, 0.1269], ["O", 0.305, 0.6274, 0.352], ["O", 0.032, 0.7602, 0.6952], ["O", 0.695, 0.8145, 0.3942], ["O", 0.6184, 0.4106, 0.1982], ["O", 0.4466, 0.0045, 0.6488], ["O", 0.7147, 0.0754, 0.0003], ["O", 0.1195, 0.5624, 0.8273], ["Sn", 0.4231, 0.142, 0.2026], ["O", 0.2084, 0.8839, 0.6337], ["O", 0.8802, 0.621, 0.8546], ["Sn", 0.031, 0.7084, 0.8655], ["P", 0.2417, 0.617, 0.8416], ["O", 0.0523, 0.6909, 0.2494], ["Sn", 0.5765, 0.6969, 0.46], ["O", 0.4367, 0.6121, 0.5464], ["Sn", 0.0282, 0.3764, 0.0726], ["O", 0.9807, 0.8524, 0.9389], ["P", 0.5277, 0.7639, 0.8757], ["P", 0.0981, 0.6384, 0.1381], ["O", 0.8959, 0.0092, 0.8253], ["Sn", 0.3805, 0.6467, 0.0743], ["O", 0.4977, 0.083, 0.9379], ["O", 0.8968, 0.3453, 0.1796], ["O", 0.3111, 0.5668, 0.9402], ["O", 0.2121, 0.7415, 0.8675], ["O", 0.4085, 0.4041, 0.2825], ["O", 0.7143, 0.1848, 0.1866], ["O", 0.3147, 0.5978, 0.7336], ["P", 0.7293, 0.1472, 0.6606], ["O", 0.2717, 0.4219, 0.5006], ["O", 0.8491, 0.1203, 0.6102], ["Sn", 0.5808, 0.9003, 0.6953], ["P", 0.6884, 0.9336, 0.4448], ["O", 0.0056, 0.0561, 0.0042], ["O", 0.4348, 0.7314, 0.2118], ["O", 0.5509, 0.6365, 0.8555], ["P", 0.8618, 0.9893, 0.2729], ["P", 0.9946, 0.9757, 0.9034], ["O", 0.789, 0.0125, 0.3882], ["P", 0.8358, 0.4968, 0.8644], ["O", 0.9763, 0.2222, 0.7931], ["O", 0.9164, 0.8774, 0.2901], ["P", 0.4865, 0.403, 0.175], ["O", 0.3048, 0.1424, 0.852], ["O", 0.7416, 0.2414, 0.7495], ["O", 0.3224, 0.3472, 0.7364], ["O", 0.3221, 0.084, 0.0645], ["Sn", 0.4861, 0.5994, 0.7029], ["Sn", 0.1013, 0.0886, 0.1469], ["O", 0.0967, 0.3655, 0.6838], ["O", 0.4462, 0.7917, 0.4111], ["O", 0.2226, 0.69, 0.1204], ["O", 0.1075, 0.5071, 0.1502], ["O", 0.5179, 0.4332, 0.6726], ["Sn", 0.6342, 0.1786, 0.8795], ["O", 0.0788, 0.7904, 0.4845], ["O", 0.1221, 0.2491, 0.1214], ["O", 0.2549, 0.1186, 0.2715], ["Sn", 0.2276, 0.2928, 0.5962], ["P", 0.0249, 0.3443, 0.793], ["O", 0.0226, 0.6591, 0.0365], ["O", 0.1029, 0.9943, 0.8193], ["O", 0.4597, 0.5019, 0.0964], ["O", 0.1163, 0.0103, 0.3966], ["O", 0.4213, 0.251, 0.5869], ["Sn", 0.7471, 0.3409, 0.1081], ["O", 0.7618, 0.9774, 0.1808], ["P", 0.0807, 0.8438, 0.6044], ["P", 0.3653, 0.0671, 0.9381], ["O", 0.6527, 0.306, 0.9797], ["P", 0.3601, 0.7452, 0.3226], ["O", 0.4855, 0.1867, 0.35], ["P", 0.216, 0.098, 0.4018], ["O", 0.7158, 0.4798, 0.8281], ["O", 0.1723, 0.133, 0.6591], ["O", 0.1222, 0.9304, 0.1687], ["Sn", 0.4858, 0.1118, 0.5011], ["O", 0.3184, 0.0547, 0.4686], ["O", 0.452, 0.2881, 0.1179], ["Sn", 0.2719, 0.0075, 0.7352], ["O", 0.6662, 0.0537, 0.7453], ["O", 0.5724, 0.9848, 0.4214], ["O", 0.3324, 0.9481, 0.8902], ["O", 0.447, 0.7959, 0.7753], ["O", 0.7091, 0.9314, 0.5728], ["O", 0.5646, 0.5573, 0.3739], ["O", 0.6031, 0.7335, 0.6266], ["P", 0.448, 0.3227, 0.7021], ["O", 0.5102, 0.2499, 0.7827], ["O", 0.8643, 0.4468, 0.987], ["Sn", 0.9958, 0.0844, 0.6959], ["O", 0.9224, 0.4264, 0.7816], ["O", 0.5557, 0.0375, 0.1569], ["O", 0.9416, 0.0896, 0.2456], ["O", 0.4758, 0.7718, 0.9959], ["O", 0.0012, 0.9469, 0.5998], ["O", 0.2685, 0.8331, 0.3147], ["Sn", 0.094, 0.8484, 0.3168], ["O", 0.0841, 0.3604, 0.9087]]}, "run_times": ["r²SCAN and HSE06 on the channel's crystal in our DFT code (8 atoms): 8 s on 16 vCPUs (Intel Xeon).", "melt, quench and vibrations of the glass with PET-MAD, 6 runs (104 atoms): 1,321 to 2,279 s each on 4 vCPUs (AMD EPYC, Intel Xeon).", "r²SCAN relaxation of the glass in our DFT code, 6 runs (104 atoms): 208 to 545 s each on 16 vCPUs (AMD EPYC, Intel Xeon).", "levels of the glass in our DFT code, once with HSE06 and twice with dielectric-dependent PBE0, 6 runs (104 atoms): 262 to 427 s each on 16 vCPUs (AMD EPYC, Intel Xeon).", "melt and quench of the insulator on the channel with PET-MAD, 10 runs (284 atoms): 820 to 1,860 s each on 16 vCPUs (AMD EPYC, Intel Xeon).", "r²SCAN relaxation of the stack in our DFT code, 10 runs (380 atoms): 217 to 698 s each on 16 vCPUs (AMD EPYC, Intel Xeon)."]}